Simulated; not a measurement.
{"formula": "Ni3Ga2", "space_group": "R-3m", "property": "Bader charges", "method": {"name": "r²SCAN, with Bader's analysis of the density", "program": "our DFT code", "known_error": "In our tests on over 100 crystals, our DFT code's and VASP's mean charges of an element differed by 0.01 e in the median, and by about 0.3 e at most, in perchlorates, where our DFT code's match a calculation with all the electrons."}, "notes": ["A Bader charge is not an oxidation state: in a salt it's usually smaller, and in an alloy it also counts how the atoms share the space.", "Our own script averages the atoms' charges, and gives any maximum of the density on a bond between two like atoms of a non-metal or metalloid to those atoms.", "Electrons between the atoms, as in an electride, count as an atom's unless the density has a maximum there."], "structure": {"cell": {"a": 3.951, "c": 12.941}, "sites": [["Ni", "3a", 0, 0, 0], ["Ni", "6c", 0, 0, 0.206], ["Ga", "6c", 0, 0, 0.4002]], "relaxed_in": "r²SCAN", "starting_structure": "a calculated one from the Alexandria database"}, "values": {"mean_charges_e": {"Ni": -0.23, "Ga": 0.34}, "mean_basin_volumes_Å3": {"Ni": 11.7, "Ga": 11.6}}, "ground_state": {"method": "r²SCAN", "program": "our DFT code", "energy_above_hull_meV_per_atom": 78, "magnetic_order": "none"}, "run_times": {"this_property": ["Our DFT code, r²SCAN single point with Bader charges (5 atoms, 1,600 k-points): 33 s on 4 vCPUs (Intel Xeon)."]}}